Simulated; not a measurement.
{"formula": "Hf", "space_group": "R-3m", "property": "optical response and colour of a metal", "method": {"name": "r²SCAN", "program": "dft", "known_error": "In our tests on 21 metals, its reflectance near 633 nm missed the measured one by 4 percentage points in the median, but by 19 to 28 in copper, TiN and AuAl₂, and in an earlier test by 38 in VN."}, "notes": ["The spectrum is that of independent particles, without local fields or spin–orbit coupling. The free electrons' damping isn't calculated, but taken as 0.1 eV. The transitions between bands are smeared by 0.1 eV, and their lifetimes, which would smooth peaks and dips, are left out.", "A reflectance is a flat surface's at normal incidence, and the colour is that of its mirror reflection in daylight. They and ε are means over polarisations. The film is free-standing and has that mean ε, and the sunlight is AM1.5G. The sphere is far smaller than the wavelength, and a value for a range is a mean over photon energy.", "The lowest plasmon is taken as the first energy at which ε₁ rises through zero with an ε₂ under 2, or under 5 if that zero is sharp. The strongest peak of energy loss can lie far higher. Over 8 eV ε₁ often grazes zero, so the plasmon can be many eV wide, and another zero could have counted. Its energy hasn't been tested against measurement."], "structure": {"cell": {"a": 3.19, "c": 22.916}, "sites": [["Hf", "3a", 0, 0, 0], ["Hf", "6c", 0, 0, 0.2226]], "relaxed_in": "r²SCAN", "starting_structure": "a calculated one from the Open Quantum Materials Database"}, "values": {"unscreened_plasma_energy_of_free_electrons_eV": 4.36, "least_unscreened_plasma_energy_over_polarisations_eV": 4.06, "polarisation_of_plasmon_and_onset": "none, as they are those of the mean ε", "lowest_plasmon_eV": 16.96, "interband_onset_eV": null, "reflectance_percent": {"450 nm": 52, "550 nm": 55, "633 nm": 55, "650 nm": 55}, "permittivity_at_633_nm": {"ε1": -0.31, "ε2": 21}, "interband_ε2": {"0.5 eV": 35, "0.75 eV": 37, "1 eV": 38, "1.25 eV": 30, "1.5 eV": 30, "2 eV": 20, "3 eV": 14, "5 eV": 7.0}, "plasmonic_quality_−ε1/ε2_at_633_nm": 0.02, "colour_CIELAB": {"L*": 79, "a*": -1, "b*": 3, "C*": 3}, "sunlight_absorbed_by_an_opaque_piece_percent": 41, "daylight_through_a_10_nm_film_percent": 23, "width_of_hyperbolic_range_eV": 0.0, "absorption_of_a_small_sphere_in_water_um2_per_um3": {"400 to 700 nm": 15, "700 to 1350 nm": 4.9}, "mean_interband_ε2_from_800_to_2500_nm": 35}, "ground_state": {"method": "r²SCAN", "program": "dft", "energy_above_hull_meV_per_atom": 35, "magnetic_order": "none"}, "notes_on_the_results": {"notes": ["The free electrons' plasma energy is 4.36 eV (4.5 across c and 4.1 along c). The mean ε₁ first rises through zero at 0.90 eV, but with an ε₂ of 39 that is too damped to count as a plasmon. The lowest zero that is sharp, or has little loss, is the plasmon at 16.96 eV.", "The mean ε₂ of the transitions between bands is already over 1 at 0.3 eV, the lowest energy that is looked at, so no onset is given. A clear window, in which it stays under 1 just above the plasmon, is looked for only where the plasmon lies under 5 eV.", "At 633 nm, by axis, ε is 3.2 + 20i across c and −7.3 + 22i along c. Depending on the polarisation, it reflects 52% across c and 62% along c, a contrast of 10 points.", "The absorption of a small sphere of it in water has no strong, clear peak between 0.5 and 5 eV, but rises to 76 μm² per μm³ by 5 eV. The sphere's plasmon needs ε₁ near −3.5 and a small ε₂.", "From 1.67 eV to 2.42 eV, ε₁ is negative for one polarisation and positive for another, and that is the widest of several such stretches. But to count as hyperbolic it has to be larger in size than ε₂ in both, and no such range is 0.05 eV wide. Within that stretch it comes nearest at 2.16 eV, where ε is 3.8 + 20i across c and −9.0 + 18i along c.", "The remaining notes are on the crystal's structure and ground state.", "Another structure of this formula, a measured one (COD 1539076) in space group P6_3/mmc, lies 35 meV per atom below the crystal."]}, "run_times": {"this_property": ["r²SCAN single point with independent-particle optics (3 atoms, 1,024 k-points, 76 bands, k·p interpolation between the k-points): 72 s on 4 vCPUs (Intel Xeon)."]}}